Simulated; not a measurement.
{"formula": "Cs3Pr2SmTe6", "space_group": "C2/m", "property": "effective masses", "method": {"name": "r²SCAN+rVV10 without spin–orbit coupling or phonons, as the bare bands' conductivity masses, averaged over each edge's carriers at 300 K", "program": "Our DFT code and BoltzTraP2 26.3.1", "known_error": "We have no test with 4f electrons in the core, and in our tests against HSE06 with spin–orbit coupling, r²SCAN's mean masses were 8% off for the electrons of 12 semiconductors and 13% off for the holes of nine, which were mostly too light."}, "notes": ["A carrier's mass is the harmonic mean over directions.", "The distance to the next band is the least at one k-point, among the states within 0.1 eV of the edge.", "Spin–orbit coupling on its heavy atoms can change the masses markedly.", "Real 4f levels, which are left out, can lie within the gap, and then take the place of a band edge.", "Coordinates of k are in the reciprocal axes of the conventional cell.", "The remaining notes are on the crystal's structure and ground state.", "Pr and Sm are calculated as trivalent, with their 4f electrons held in the core, so those moments and levels are left out. Their PAW files are pslibrary's, regenerated with an added f projector that was set by agreement with VASP.", "Sm's empty 4f level may really lie below the conduction band, and narrow the gap.", "The gap in r²SCAN+rVV10 is typically 20 to 30% too narrow, by our tests.", "With spin–orbit coupling a gap in r²SCAN+rVV10 is usually too narrow, so it needn't be nearer the real one than the gap without.", "The ground state's values with spin–orbit coupling are our DFT code's without it, plus the changes that VASP finds in r²SCAN, since our DFT code can't add it with our PAW files that hold 4f electrons in the core."], "caution": "The crystal's structure or ground state is in some doubt; see the notes after the results.", "structure": {"cell": {"a": 8.015, "b": 13.883, "c": 9.275, "beta": 106.74}, "sites": [["Cs", "2a", 0, 0, 0], ["Cs", "4g", 0, 0.3316, 0], ["Pr", "4h", 0, 0.1665, 0.5], ["Sm", "2d", 0, 0.5, 0.5], ["Te", "4i", 0.2376, 0, 0.6979], ["Te", "8j", 0.2299, 0.3357, 0.6971]], "relaxed_in": "r²SCAN+rVV10", "starting_structure": "a calculated one from the Alexandria database"}, "values": {"electron_mass_mₑ": 0.47, "electron_masses_by_direction_mₑ": {"along b": 0.42, "along a": 0.42, "normal to the ab plane": 0.64}, "electron_density_of_states_mass_mₑ": 1.2, "effective_density_of_conduction_states_at_300_K_per_cm3": 3.4e+19, "conduction_bottom_at": "zone-boundary point k = (0, 1, 0)", "distance_to_the_next_conduction_band_eV": 0.29, "hole_mass_mₑ": 0.58, "hole_masses_by_direction_mₑ": {"along a": 0.42, "along b": 0.42, "normal to the ab plane": 2.5}, "hole_density_of_states_mass_mₑ": 1.1, "effective_density_of_valence_states_at_300_K_per_cm3": 2.9e+19, "valence_top_at": "Γ", "distance_to_the_next_valence_band_eV": 0.0}, "ground_state": {"method": "r²SCAN+rVV10", "program": "our DFT code", "energy_above_hull_meV_per_atom": 1, "magnetic_order_without_4f_moments": "none"}, "notes_on_the_results": {"notes": ["Two bands meet at the valence top, to within 5 meV.", "The remaining notes are on the crystal's structure and ground state.", "The ground state's band edges weren't searched for again with spin–orbit coupling, so its gap with that may be too wide."]}, "run_times": {"this_property": ["Our DFT code, r²SCAN+rVV10 single point with band energies, 6 runs (12 atoms, 3×3×3 k-mesh): from 10 s (bands at 33 k-points) to 64 s (bands at 320 k-points) on 16 vCPUs, summing to 3.8 min.", "BoltzTraP2, band interpolation and Boltzmann transport (12 atoms, 6 bands, 750 irreducible k-points): 25 s on 4 vCPUs (AMD EPYC).", "Together these used 62 vCPU-minutes."]}}